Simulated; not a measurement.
{"formula": "GaAl2As3", "space_group": "Cc", "property": "self-trapping of a carrier as a small polaron", "of": {"carrier": "electron"}, "method": {"name": "r²SCAN supercell at one k-point, searched from several distortions in PBEsol, with the carrier's self-interaction avoided by taking its energy from an orbital of the distorted, neutral cell and its forces from a run with a twentieth of it", "program": "VASP 6.6.1, with our DFT code for the permittivities", "known_error": "In 34 cases in oxides and halides, of which only three were free holes, it agreed with measurement on whether a carrier traps itself."}, "notes": ["A starting distortion around a single atom was calculated for Ga and Al, and for no other element.", "Only a few of the crystal's bonds and sites were distorted, so a trap elsewhere isn't ruled out.", "The remaining notes are on the crystal's structure and ground state.", "The gap in r²SCAN is typically 20 to 30% too narrow, by our tests."], "structure": {"cell": {"a": 6.948, "b": 12.043, "c": 6.948, "beta": 109.41}, "sites": [["Ga", "4a", 0, 0.0831, 0], ["Al", "4a", 0.0001, 0.2499, 0.4999], ["Al", "4a", 0.4993, 0.0834, 0.4999], ["As", "4a", 0.3745, 0.4166, 0.1248], ["As", "4a", 0.3749, 0.2501, 0.6251], ["As", "4a", 0.3752, 0.0834, 0.125]], "relaxed_in": "r²SCAN", "starting_structure": "a calculated one from the Alexandria database"}, "values": {"trapping_energy_eV": 0.0}, "ground_state": {"method": "r²SCAN", "program": "our DFT code", "energy_above_hull_meV_per_atom": 3, "magnetic_order": "none"}, "notes_on_the_results": {"notes": ["The supercell has 48 atoms, and its images lie 10.6 Å apart. In that cell, at one mean-value k-point, away from Γ, VASP relaxed four starting distortions with PBEsol, in which none bound the electron, and then the likeliest of them with r²SCAN. In r²SCAN, at that k-point, the undistorted cell's lowest empty orbital is 44% on As, 35% on Ga and 21% on Al, counting only what lies within spheres about the atoms, which would miss much of it if it is s-like.", "No self-trapped electron was found. From the likeliest starting structure it spread too far to count as localised in both functionals, even when the forces that it exerts on the atoms were artificially increased. So the trapping energy is given as 0. A large polaron, wider than the cell, isn't ruled out."]}, "run_times": {"this_property": ["Our DFT code, r²SCAN single point (12 atoms, 36 k-points): 12 s on 4 vCPUs (AMD EPYC).", "Our DFT code, r²SCAN DFPT Γ-point phonons, permittivity and Born charges with their ground state (12 atoms, 4×4×4 k-mesh, 6×6×6 k-mesh for the density and further k-points of its own for the field's response): 83 s on 16 vCPUs (AMD EPYC)."]}}